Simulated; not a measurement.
{"series": "The resistance that guests add to the Σ7 (321)[-111] symmetric tilt boundary of Cu (fcc)", "what_changes": "the guest", "about": "These values are gathered from the members' own records, and the series may have further members that aren't given here. A pair of members is compared in the methods that have both. The methods disagree on it if two put it in opposite orders, each by more than any stated margin, and it's otherwise too close to tell if one is within that margin. Signs are counted likewise. A percentage is null where the mean size is within the margin. Agreement between methods doesn't show that they're right.", "quantities": [{"quantity": "the added specific resistance at 1.05 guests per nm², in fΩ m²", "methods_and_checks": [{"for": ["Ag", "Al", "C", "Cl", "F", "H", "Mg", "N", "Ni", "O", "P", "S", "Si", "Ta", "Ti", "W", "Zn"], "about": "Landauer transmission from plane-wave DFT, in r²SCAN, PBEsol and LAK (the meta-GGA of Lebeda, Aschebrock and Kümmel), across one flat, ordered boundary that r²SCAN relaxed from potentials' proposals. The resistance leaves out the perfect crystals' ballistic one. We found no usable measurement of what a known amount of an impurity adds to a boundary's resistance. On elemental metals' clean boundaries this method missed its lab check, as in earlier studies, since real polycrystals resisted up to several times as much. The guests are an ordered array, relaxed from the lowest site that a dilute search found."}, {"for": ["Co", "Mn", "Ru"], "about": "The resistance leaves out the perfect crystals' ballistic one. We found no usable measurement of what a known amount of an impurity adds to a boundary's resistance. On elemental metals' clean boundaries this method missed its lab check, as in earlier studies, since real polycrystals resisted up to several times as much. The guests are an ordered array, relaxed from the lowest site that a dilute search found."}], "members": [{"member": "Ag", "note": "The clean boundary has 0.157 fΩ m² in r²SCAN. In r²SCAN and PBEsol and LAK this cell or the clean one lacks the second, refined self-consistent run, so their difference is less sure.", "r²SCAN": 0.001, "PBEsol": 0.0, "LAK": 0.0}, {"member": "Al", "note": "The clean boundary has 0.157 fΩ m² in r²SCAN. In r²SCAN and PBEsol and LAK this cell or the clean one lacks the second, refined self-consistent run, so their difference is less sure.", "r²SCAN": -0.005, "PBEsol": -0.007, "LAK": -0.002}, {"member": "C", "note": "The clean boundary has 0.157 fΩ m² in r²SCAN. In r²SCAN and PBEsol and LAK this cell or the clean one lacks the second, refined self-consistent run, so their difference is less sure.", "r²SCAN": 0.116, "PBEsol": 0.113, "LAK": 0.12}, {"member": "Cl", "note": "The clean boundary has 0.157 fΩ m² in r²SCAN. In r²SCAN and PBEsol and LAK this cell or the clean one lacks the second, refined self-consistent run, so their difference is less sure.", "r²SCAN": 0.149, "PBEsol": 0.144, "LAK": 0.152}, {"member": "Co", "r²SCAN": 0.029, "PBEsol": 0.102, "LDA": 0.098}, {"member": "F", "note": "The clean boundary has 0.157 fΩ m² in r²SCAN. In r²SCAN and PBEsol and LAK this cell or the clean one lacks the second, refined self-consistent run, so their difference is less sure.", "r²SCAN": 0.087, "PBEsol": 0.085, "LAK": 0.087}, {"member": "H", "note": "The clean boundary has 0.157 fΩ m² in r²SCAN. In r²SCAN and PBEsol and LAK this cell or the clean one lacks the second, refined self-consistent run, so their difference is less sure.", "r²SCAN": 0.025, "PBEsol": 0.022, "LAK": 0.028}, {"member": "Mg", "note": "The clean boundary has 0.157 fΩ m² in r²SCAN. In r²SCAN and PBEsol and LAK this cell or the clean one lacks the second, refined self-consistent run, so their difference is less sure.", "r²SCAN": -0.016, "PBEsol": -0.015, "LAK": -0.017}, {"member": "Mn", "r²SCAN": 0.005, "PBEsol": 0.022, "LDA": 0.029}, {"member": "N", "note": "The clean boundary has 0.157 fΩ m² in r²SCAN. In r²SCAN and PBEsol and LAK this cell or the clean one lacks the second, refined self-consistent run, so their difference is less sure.", "r²SCAN": 0.154, "PBEsol": 0.152, "LAK": 0.155}, {"member": "Ni", "note": "The clean boundary has 0.157 fΩ m² in r²SCAN. In r²SCAN the guest hardly binds to this boundary, if at all, so it wouldn't gather there. Its site lies 3.0 Å from the plane, inside a grain. In r²SCAN and PBEsol and LAK this cell or the clean one lacks the second, refined self-consistent run, so their difference is less sure.", "r²SCAN": 0.012, "PBEsol": 0.012, "LAK": 0.012}, {"member": "O", "note": "The clean boundary has 0.157 fΩ m² in r²SCAN. In r²SCAN and PBEsol and LAK this cell or the clean one lacks the second, refined self-consistent run, so their difference is less sure.", "r²SCAN": 0.118, "PBEsol": 0.117, "LAK": 0.118}, {"member": "P", "note": "The clean boundary has 0.157 fΩ m² in r²SCAN. In r²SCAN and PBEsol and LAK this cell or the clean one lacks the second, refined self-consistent run, so their difference is less sure.", "r²SCAN": 0.082, "PBEsol": 0.077, "LAK": 0.086}, {"member": "Ru", "r²SCAN": 0.164, "PBEsol": 0.172, "LDA": 0.173}, {"member": "S", "note": "The clean boundary has 0.157 fΩ m² in r²SCAN. In r²SCAN and PBEsol and LAK this cell or the clean one lacks the second, refined self-consistent run, so their difference is less sure.", "r²SCAN": 0.124, "PBEsol": 0.121, "LAK": 0.125}, {"member": "Si", "note": "The clean boundary has 0.157 fΩ m² in r²SCAN. In r²SCAN and PBEsol and LAK this cell or the clean one lacks the second, refined self-consistent run, so their difference is less sure.", "r²SCAN": 0.026, "PBEsol": 0.023, "LAK": 0.03}, {"member": "Ta", "note": "The clean boundary has 0.157 fΩ m² in r²SCAN. In r²SCAN and PBEsol and LAK this cell or the clean one lacks the second, refined self-consistent run, so their difference is less sure.", "r²SCAN": 0.183, "PBEsol": 0.184, "LAK": 0.178}, {"member": "Ti", "note": "The clean boundary has 0.157 fΩ m² in r²SCAN. In r²SCAN and PBEsol and LAK this cell or the clean one lacks the second, refined self-consistent run, so their difference is less sure.", "r²SCAN": 0.127, "PBEsol": 0.13, "LAK": 0.123}, {"member": "W", "note": "The clean boundary has 0.157 fΩ m² in r²SCAN. In r²SCAN and PBEsol and LAK this cell or the clean one lacks the second, refined self-consistent run, so their difference is less sure.", "r²SCAN": 0.247, "PBEsol": 0.247, "LAK": 0.242}, {"member": "Zn", "note": "The clean boundary has 0.157 fΩ m² in r²SCAN. In r²SCAN and PBEsol and LAK this cell or the clean one lacks the second, refined self-consistent run, so their difference is less sure.", "r²SCAN": -0.011, "PBEsol": -0.011, "LAK": -0.011}], "agreement": {"margin": 0.0047, "PBEsol against r²SCAN": {"on_each_member's_sign": {"agree": 19, "disagree": 0, "too_close_to_tell": 1}, "on_each_pair's_order": {"agree": 176, "disagree": 3, "too_close_to_tell": 11}, "mean_difference": 0.00365, "mean_absolute_difference_as_percent_of_the_mean_size": 7.9, "mean_absolute_difference_in_changes_between_members_as_percent_of_their_mean_size": 13.1}, "LAK against r²SCAN": {"on_each_member's_sign": {"agree": 15, "disagree": 0, "too_close_to_tell": 2}, "on_each_pair's_order": {"agree": 129, "disagree": 0, "too_close_to_tell": 7}, "mean_difference": 0.000412, "mean_absolute_difference_as_percent_of_the_mean_size": 2.6, "mean_absolute_difference_in_changes_between_members_as_percent_of_their_mean_size": 3.8}, "LDA against r²SCAN": {"on_each_member's_sign": {"agree": 3, "disagree": 0}, "on_each_pair's_order": {"agree": 3, "disagree": 0}, "mean_difference": 0.034, "mean_absolute_difference_as_percent_of_the_mean_size": 51.5, "mean_absolute_difference_in_changes_between_members_as_percent_of_their_mean_size": 37.7}}}, {"quantity": "the added specific resistance at 4.18 guests per nm², in fΩ m²", "methods_and_checks": [{"for": ["Ag", "Al", "C", "Cl", "F", "H", "Mg", "N", "Ni", "O", "P", "S", "Si", "Ta", "Ti", "W", "Zn"], "about": "Landauer transmission from plane-wave DFT, in r²SCAN, PBEsol and LAK (the meta-GGA of Lebeda, Aschebrock and Kümmel), across one flat, ordered boundary that r²SCAN relaxed from potentials' proposals. The resistance leaves out the perfect crystals' ballistic one. We found no usable measurement of what a known amount of an impurity adds to a boundary's resistance. On elemental metals' clean boundaries this method missed its lab check, as in earlier studies, since real polycrystals resisted up to several times as much. The guests are an ordered array, relaxed from the lowest site that a dilute search found."}, {"for": ["Co", "Mn", "Ru"], "about": "The resistance leaves out the perfect crystals' ballistic one. We found no usable measurement of what a known amount of an impurity adds to a boundary's resistance. On elemental metals' clean boundaries this method missed its lab check, as in earlier studies, since real polycrystals resisted up to several times as much. The guests are an ordered array, relaxed from the lowest site that a dilute search found."}], "members": [{"member": "Ag", "note": "The clean boundary has 0.157 fΩ m² in r²SCAN. From its start at the searched site the grains slid by 0.4 Å, and neighbours' distances changed by up to 0.3 Å. So the boundary has changed its form, and the added resistance includes that. In r²SCAN and PBEsol and LAK this cell or the clean one lacks the second, refined self-consistent run, so their difference is less sure.", "r²SCAN": 0.03, "PBEsol": 0.029, "LAK": 0.031}, {"member": "Al", "note": "The clean boundary has 0.157 fΩ m² in r²SCAN. In r²SCAN and PBEsol and LAK this cell or the clean one lacks the second, refined self-consistent run, so their difference is less sure.", "r²SCAN": 0.045, "PBEsol": 0.035, "LAK": 0.06}, {"member": "C", "note": "The clean boundary has 0.157 fΩ m² in r²SCAN. In r²SCAN and PBEsol and LAK this cell or the clean one lacks the second, refined self-consistent run, so their difference is less sure.", "r²SCAN": 0.386, "PBEsol": 0.377, "LAK": 0.404}, {"member": "Cl", "note": "The clean boundary has 0.157 fΩ m² in r²SCAN. From its start at the searched site the grains slid by 1.2 Å, and neighbours' distances changed by up to 1.2 Å. So the boundary has changed its form, and the added resistance includes that. In r²SCAN and PBEsol and LAK this cell or the clean one lacks the second, refined self-consistent run, so their difference is less sure.", "r²SCAN": 0.904, "PBEsol": 0.85, "LAK": 0.944}, {"member": "Co", "r²SCAN": 0.096, "PBEsol": 0.32, "LDA": 0.332}, {"member": "F", "note": "The clean boundary has 0.157 fΩ m² in r²SCAN. In r²SCAN and PBEsol and LAK this cell or the clean one lacks the second, refined self-consistent run, so their difference is less sure.", "r²SCAN": 0.461, "PBEsol": 0.442, "LAK": 0.47}, {"member": "H", "note": "The clean boundary has 0.157 fΩ m² in r²SCAN. In r²SCAN and PBEsol and LAK this cell or the clean one lacks the second, refined self-consistent run, so their difference is less sure.", "r²SCAN": 0.105, "PBEsol": 0.091, "LAK": 0.116}, {"member": "Mg", "note": "The clean boundary has 0.157 fΩ m² in r²SCAN. From its start at the searched site the grains slid by 0.4 Å, and neighbours' distances changed by up to 0.3 Å. So the boundary has changed its form, and the added resistance includes that. In r²SCAN and PBEsol and LAK this cell or the clean one lacks the second, refined self-consistent run, so their difference is less sure.", "r²SCAN": -0.006, "PBEsol": -0.007, "LAK": -0.008}, {"member": "Mn", "r²SCAN": 0.049, "PBEsol": 0.101, "LDA": 0.12}, {"member": "N", "note": "The clean boundary has 0.157 fΩ m² in r²SCAN. In r²SCAN and PBEsol and LAK this cell or the clean one lacks the second, refined self-consistent run, so their difference is less sure.", "r²SCAN": 0.718, "PBEsol": 0.689, "LAK": 0.738}, {"member": "Ni", "note": "The clean boundary has 0.157 fΩ m² in r²SCAN. In r²SCAN the guest hardly binds to this boundary, if at all, so it wouldn't gather there. Its site lies 3.0 Å from the plane, inside a grain. In r²SCAN and PBEsol and LAK this cell or the clean one lacks the second, refined self-consistent run, so their difference is less sure.", "r²SCAN": 0.066, "PBEsol": 0.065, "LAK": 0.068}, {"member": "O", "note": "The clean boundary has 0.157 fΩ m² in r²SCAN. From its start at the searched site the grains slid by 0.9 Å, and neighbours' distances changed by up to 0.8 Å. So the boundary has changed its form, and the added resistance includes that. In r²SCAN and PBEsol and LAK this cell or the clean one lacks the second, refined self-consistent run, so their difference is less sure.", "r²SCAN": 0.53, "PBEsol": 0.505, "LAK": 0.537}, {"member": "P", "note": "The clean boundary has 0.157 fΩ m² in r²SCAN. In r²SCAN and PBEsol and LAK this cell or the clean one lacks the second, refined self-consistent run, so their difference is less sure.", "r²SCAN": 0.366, "PBEsol": 0.342, "LAK": 0.391}, {"member": "Ru", "r²SCAN": 0.586, "PBEsol": 0.594, "LDA": 0.594}, {"member": "S", "note": "The clean boundary has 0.157 fΩ m² in r²SCAN. In r²SCAN and PBEsol and LAK this cell or the clean one lacks the second, refined self-consistent run, so their difference is less sure.", "r²SCAN": 0.519, "PBEsol": 0.477, "LAK": 0.55}, {"member": "Si", "note": "The clean boundary has 0.157 fΩ m² in r²SCAN. In r²SCAN and PBEsol and LAK this cell or the clean one lacks the second, refined self-consistent run, so their difference is less sure.", "r²SCAN": 0.186, "PBEsol": 0.173, "LAK": 0.202}, {"member": "Ta", "note": "The clean boundary has 0.157 fΩ m² in r²SCAN. In r²SCAN and PBEsol and LAK this cell or the clean one lacks the second, refined self-consistent run, so their difference is less sure.", "r²SCAN": 0.536, "PBEsol": 0.537, "LAK": 0.527}, {"member": "Ti", "note": "The clean boundary has 0.157 fΩ m² in r²SCAN. From its start at the searched site the grains slid by 0.4 Å, and neighbours' distances changed by up to 0.3 Å. So the boundary has changed its form, and the added resistance includes that. In r²SCAN and PBEsol and LAK this cell or the clean one lacks the second, refined self-consistent run, so their difference is less sure.", "r²SCAN": 0.384, "PBEsol": 0.394, "LAK": 0.376}, {"member": "W", "note": "The clean boundary has 0.157 fΩ m² in r²SCAN. In r²SCAN and PBEsol and LAK this cell or the clean one lacks the second, refined self-consistent run, so their difference is less sure.", "r²SCAN": 0.777, "PBEsol": 0.764, "LAK": 0.776}, {"member": "Zn", "note": "The clean boundary has 0.157 fΩ m² in r²SCAN. In r²SCAN and PBEsol and LAK this cell or the clean one lacks the second, refined self-consistent run, so their difference is less sure.", "r²SCAN": -0.024, "PBEsol": -0.025, "LAK": -0.023}], "agreement": {"margin": 0.0047, "PBEsol against r²SCAN": {"on_each_member's_sign": {"agree": 20, "disagree": 0}, "on_each_pair's_order": {"agree": 184, "disagree": 4, "too_close_to_tell": 2}, "mean_difference": 0.00195, "mean_absolute_difference_as_percent_of_the_mean_size": 8.1, "mean_absolute_difference_in_changes_between_members_as_percent_of_their_mean_size": 13.5}, "LAK against r²SCAN": {"on_each_member's_sign": {"agree": 17, "disagree": 0}, "on_each_pair's_order": {"agree": 131, "disagree": 4, "too_close_to_tell": 1}, "mean_difference": 0.0104, "mean_absolute_difference_as_percent_of_the_mean_size": 3.6, "mean_absolute_difference_in_changes_between_members_as_percent_of_their_mean_size": 4.6}, "LDA against r²SCAN": {"on_each_member's_sign": {"agree": 3, "disagree": 0}, "on_each_pair's_order": {"agree": 3, "disagree": 0}, "mean_difference": 0.105, "mean_absolute_difference_as_percent_of_the_mean_size": 43.1, "mean_absolute_difference_in_changes_between_members_as_percent_of_their_mean_size": 42.5}}}]}